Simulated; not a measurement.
{"reaction": "ZnMe(CH2SiMe3) → ZnMe + CH2SiMe3", "what": "Loss of CH2SiMe3 from methyl(trimethylsilylmethyl)zinc as a radical, in the gas", "ligands": {"Me": "methyl", "CH2SiMe3": "trimethylsilylmethyl"}, "about": "Each species is calculated as one uncharged molecule in vacuum, in its lowest form found, whatever its form in a real solid, liquid or vapour. Molecules are chosen to fill series, and some have never been made.", "series": ["Loss of X from ZnMeX as a radical, in the gas"], "method": {"program": "The DFT code, in Gaussian basis sets, with all electrons and scalar relativity (X2C).", "structures": "Shapes, conformers and spins were searched with the learned potential OrbMol-v2. The lowest few of each spin were then relaxed in PBE0-D3(BJ), which also gave the harmonic vibrations. That used x2c-TZVPPall on C and H, and the energies' basis on other atoms.", "energies": "Single points on those structures, each with a search for lower electronic states, in x2c-TZVPPall (quadruple zeta from K on) with added diffuse functions, and with no counterpoise correction. Open shells are unrestricted, and so is a singlet where that lowers it. Each species has the spin that is lowest in ωB97M-V, which is the main method. ωB97M(2) is a double hybrid.", "CCSD(T)": "On restricted Hartree–Fock orbitals, in x2c-TZVPPall, plus MP2's change on going to x2c-QZVPPall with added diffuse functions. Hf to Hg instead have cc-pwCVTZ-PP and cc-pwCVQZ-PP, with core potentials. The valence is correlated, with any shells just under it, and the rest is frozen. It isn't extrapolated to a complete basis.", "thermal_terms": "An ideal gas at 1 bar, of rigid rotors with PBE0-D3(BJ)'s unscaled harmonic vibrations. The entropy of modes under about 100 cm⁻¹ is damped by Grimme's formula. Only one conformer counts, so entropies and free energies of floppy molecules are rough. All the methods share these terms, and the spin–orbit shift.", "charges_and_bond_orders": "Intrinsic charges and spin populations come from the DFT code's own form of intrinsic atomic orbitals, and bond orders are Wiberg–Mayer indices in similar orbitals.", "spin_orbit_coupling": "Only degenerate radicals' first-order lowering is counted, from their PBE0 orbitals, or for a free atom from the DFT code's built-in PBE atom."}, "check_against_measurements": "Bonds like this one missed the check: ωB97M-V puts the first bonds of ZnEt2, CdMe2 and HgMe2 15 to 26% over their measured values, and CCSD(T) is high too. On 36 measured main-group bond enthalpies (nearly all to H, halogens or alkyls, and none of them to Ga or In), ωB97M-V is off by a mean of 10 kJ/mol (3.1%), and passes the marks that were set beforehand.", "check_of_the_search": "Of 139 random reactions that were searched again, with 2.5 times the effort and other random starts, 0 of 263 species and 2 of 32 saddles came out over 4 kJ/mol lower. The largest fall in a barrier was 41 kJ/mol (13%). The reaction enthalpies moved by a mean of 0.1 kJ/mol (0.04%). That leaves out 1 whose repeat hadn't ended.", "products_less_reactants": {"enthalpy_at_298_K_kJ_per_mol": {"ωB97M-V": 312.5, "PBE0-D3(BJ)": 299.8, "r²SCAN-D4": 291.1, "ωB97M(2)": 320.4, "CCSD(T)": 327.6}, "agreement": "The 5 values agree on its sign. They span 36 kJ/mol, or 12% of ωB97M-V's.", "its_parts_kJ_per_mol": {"ωB97M-V electronic energy": 322.9, "spin–orbit shift": 0.0, "PBE0-D3(BJ) zero-point energy": -12.1, "heating to 298 K": 1.7}, "PBE0-D3(BJ)_entropy_at_298_K_J_per_mol_K": 170, "ωB97M-V_Gibbs_energy_at_1_bar_kJ_per_mol": {"298 K": 262, "500 K": 225, "700 K": 188}, "D3(BJ)_dispersion's_part_of_PBE0's_value_kJ_per_mol": 9.8}, "the_broken_bond_in_PBE0-D3(BJ)": {"ligand": "CH2SiMe3", "distances_Å": {"Zn–C": 1.927}, "bond_order": 0.51, "relaxed_force_constant_N_per_m": 223, "ligand's_intrinsic_charge_e": -0.6, "ligand's_Bader_charge_e": -0.42, "electronic_energy_to_part_the_unrelaxed_fragments_kJ_per_mol": 350, "their_relaxation_afterwards_kJ_per_mol": {"the rest": -4, "the ligand": -37}}, "ceilings_on_the_rate": {"method": "A rough ceiling, as no path was searched: the equilibrium constant, times the rate at which the two products would rejoin if every collision of hard spheres 5 Å across did so, and at most kT/h. A barrier to rejoining, a change of spin or the need to line up makes the real rate lower, perhaps by powers of ten. It's the forward rate alone, in the high-pressure limit, so a small molecule at a reactor's pressure can be far slower, and a surface far faster. The rates aren't checked against measurements, and an error of 10 kJ/mol changes one 8-fold at 300 °C. The methods share their entropies, whose error can be tenfold too, and isn't in the spread.", "200 °C": {"log10_of_the_rate_per_s": {"ωB97M-V": -15.6, "PBE0-D3(BJ)": -14.2, "r²SCAN-D4": -13.2, "ωB97M(2)": -16.5, "CCSD(T)": -17.3}, "spread_across_methods_in_powers_of_ten": 4.0, "in_ωB97M-V": {"set_by": "the products' parting", "ΔH_kJ_per_mol": 312, "log10_of_the_prefactor_of_exp(−ΔH/RT)_per_s": 18.8}}, "300 °C": {"log10_of_the_rate_per_s": {"ωB97M-V": -9.5, "PBE0-D3(BJ)": -8.4, "r²SCAN-D4": -7.6, "ωB97M(2)": -10.3, "CCSD(T)": -10.9}, "spread_across_methods_in_powers_of_ten": 3.3, "in_ωB97M-V": {"set_by": "the products' parting", "ΔH_kJ_per_mol": 311, "log10_of_the_prefactor_of_exp(−ΔH/RT)_per_s": 18.8}}, "400 °C": {"log10_of_the_rate_per_s": {"ωB97M-V": -5.3, "PBE0-D3(BJ)": -4.3, "r²SCAN-D4": -3.6, "ωB97M(2)": -5.9, "CCSD(T)": -6.5}, "spread_across_methods_in_powers_of_ten": 2.8, "in_ωB97M-V": {"set_by": "the products' parting", "ΔH_kJ_per_mol": 310, "log10_of_the_prefactor_of_exp(−ΔH/RT)_per_s": 18.7}}}, "species": [{"species": "ZnMe(CH2SiMe3)", "name": "methyl(trimethylsilylmethyl)zinc", "formula": "C5H14SiZn", "spin": "singlet", "starts_relaxed": {"by the learned potential": 32, "by DFT, until clearly higher": 1}, "in_PBE0-D3(BJ)": {"bonds_to_the_centre": [{"ligand": "Me", "count": 1, "distances_Å": {"Zn–C": 1.926}, "bond_order": 0.56, "relaxed_force_constant_N_per_m": 230, "ligand's_intrinsic_charge_e": -0.58}, {"ligand": "CH2SiMe3", "count": 1, "distances_Å": {"Zn–C": 1.927}, "bond_order": 0.51, "relaxed_force_constant_N_per_m": 223, "ligand's_intrinsic_charge_e": -0.6}], "angles_degrees": {"C–Zn–C": [179]}, "centre's_charge_e": {"intrinsic": 1.18, "Bader": 0.82}, "dipole_moment_D": 0.34, "highest_filled_level_eV": -6.99, "orbital_gap_eV": 6.59, "zero_point_energy_kJ_per_mol": 452.0, "entropy_at_298_K_J_per_mol_K": 472, "strongest_harmonic_infrared_bands_[cm⁻¹,km/mol]": [[763, 80], [844, 123], [870, 150], [962, 137], [1270, 84]], "atoms_Å": "Zn 0.000 0.000 0.000; C -0.233 0.253 1.895; H -1.179 -0.172 2.238; H -0.231 1.315 2.153; H 0.572 -0.227 2.457; C 3.203 0.575 -1.722; Si 2.018 -0.768 -2.290; C 2.259 -1.044 -4.132; C 2.429 -2.364 -1.386; C 0.269 -0.262 -1.890; H 4.237 0.320 -1.969; H 2.973 1.530 -2.202; H 3.150 0.726 -0.641; H 1.594 -1.829 -4.500; H 3.286 -1.340 -4.358; H 2.041 -0.133 -4.695; H 3.439 -2.705 -1.625; H 1.735 -3.162 -1.662; H 2.373 -2.237 -0.301; H -0.432 -1.028 -2.242; H 0.019 0.666 -2.415"}}, {"species": "ZnMe", "name": "methylzinc", "formula": "CH3Zn", "spin": "doublet", "⟨S²⟩_in_ωB97M-V": 0.756, "starts_relaxed": {"by the learned potential": 16, "by DFT, until clearly higher": 3}, "in_PBE0-D3(BJ)": {"bonds_to_the_centre": [{"ligand": "Me", "count": 1, "distances_Å": {"Zn–C": 2.005}, "bond_order": 0.64, "relaxed_force_constant_N_per_m": 138, "ligand's_intrinsic_charge_e": -0.57}], "centre's_charge_e": {"intrinsic": 0.57, "Bader": 0.32}, "centre's_intrinsic_spin_population": 0.57, "dipole_moment_D": 0.25, "highest_filled_level_eV": -5.12, "orbital_gap_eV": 2.98, "zero_point_energy_kJ_per_mol": 89.6, "entropy_at_298_K_J_per_mol_K": 254, "strongest_harmonic_infrared_bands_[cm⁻¹,km/mol]": [[452, 9], [1099, 5], [1432, 8], [3048, 14], [3156, 14]], "atoms_Å": "Zn 0.000 0.000 0.000; C -0.576 1.167 -1.526; H -1.552 1.592 -1.293; H -0.636 0.559 -2.429; H 0.159 1.962 -1.656"}}, {"species": "CH2SiMe3", "name": "trimethylsilylmethyl radical", "formula": "C4H11Si", "smiles": "[CH2][Si](C)(C)C", "spin": "doublet", "⟨S²⟩_in_ωB97M-V": 0.753}], "run_times": ["search over shapes, conformers and spins, with the learned potential OrbMol-v2, 3 runs (5 to 21 atoms): 18 to 96 s each on 4 vCPUs (AMD EPYC, Intel Xeon).", "PBE0-D3(BJ) relaxations and vibrations, in the DFT code (21 atoms): 161 s on 8 vCPUs (AMD EPYC).", "single points in four functionals, with PBE0's charges and bond orders, in the DFT code (21 atoms): 144 s on 8 vCPUs (AMD EPYC).", "PBE0-D3(BJ) relaxations and vibrations, in the DFT code, 2 runs (5 to 16 atoms): 45 to 125 s each on 4 vCPUs (AMD EPYC).", "single points in four functionals, with PBE0's charges and bond orders, in the DFT code, 2 runs (5 to 16 atoms): 32 to 114 s each on 4 vCPUs (AMD EPYC).", "CCSD(T) in a triple-zeta basis, and MP2 in a quadruple-zeta one, in the DFT code (21 atoms): 327 s on 32 vCPUs (AMD EPYC).", "CCSD(T) in a triple-zeta basis, and MP2 in a quadruple-zeta one, in the DFT code (5 atoms): 20 s on 4 vCPUs (AMD EPYC).", "CCSD(T) in a triple-zeta basis, and MP2 in a quadruple-zeta one, in the DFT code (16 atoms): 222 s on 16 vCPUs (AMD EPYC).", "PBE0-D3(BJ) single points of the two unrelaxed fragments, in the DFT code (16 atoms): 8 s on 4 vCPUs (AMD EPYC)."]}